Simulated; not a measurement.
{"material": "amorphous SiO₂/largely crystalline HfO₂ with an oxide layer of 50% Be and 50% Mg, at 10.9×10¹⁴ cations/cm²", "family": "thinner and thicker dipole layers between amorphous silica and largely crystalline hafnia", "design": {"dopant": "Be", "codopant": "Mg", "share": 50, "cations": 12}, "added_cations_1e14_per_cm2": {"Be": 5.44, "Mg": 5.44}, "method": "Learned potentials made this structure. NEP89 quenched the two films, and PET-MAD relaxed them, and then, with every mass set to 25 u, melted the middle of the stack at 5000 K, held it at 3200 K for 4.5 ps, cooled it to 1400 K in 9 ps and then to 100 K, and relaxed it. r²SCAN at 500 eV (PAW, Γ point, dipole correction) then relaxed it for up to 12 steps, towards 0.12 eV/Å. Atoms tagged 0 stayed where the potentials put them, and those tagged 2 moved as one body. The undoped stacks' and crystalline oxides' values were calculated beforehand in the DFT code, with the same PAW files. A threshold shift is the vacuum step of a blank, which is the same stack with a layer of HfO₂, less this stack's. The blank's layer has as many cations as this one. What HSE06 adds to the blank is taken from a blank with eight. No cell was tested for whether bonds still join the silica to the hafnia.", "check_against_measurements": "At this dose the method failed its check. With La, Al and Y, mean shifts from the blank were 0.37 V off, where predicting no shift gives 0.29, though the three came out in the measured order. From the stack with no layer, which wasn't the check's zero, they were 0.20 V off. The measured values were interpolated or scaled from other doses, and the other elements and quantities are unchecked at this one. No measured shift was compared for Be. Measured with Mg alone, in other stacks: −0.2 V (Ritzenthaler et al., ICICDT 2015) and −0.5 V (Sato et al., VLSI Symposium 2008), both at unknown doses.", "limits": "There is no silicon channel, gate metal or fixed charge, and the layer was put at the interface by hand. The potentials have no explicit long-range electrostatics. PET-MAD's energies favour large dipoles more than r²SCAN's do, so it probably exaggerates differences between layers. The slab's free faces can set its gap. The melt's height is fixed by an assumed volume for each oxide, which the added thickness mostly repeats.", "note": "This is one small glass. Its step scatters from glass to glass by 0.6 to 1.2 V, depending on the layer, so only the mean of many is a prediction. A state's shares are as the DFT code divides it among the atoms, and another division would give other shares.", "zero_of_the_shifts": "The blank only adds HfO₂ to HfO₂, which should shift nothing, yet its vacuum step lies 0.41 ± 0.05 V from that of the stack with no layer, for an unknown cause. So the zero of these shifts is unsure by about that much, and those from the blank were mostly more negative than the measured ones. This layer's mean shift is negative from the blank and positive from the stack with no layer, so the calculation doesn't show which way it moves a threshold.", "threshold_shift_of_all_cells_V": {"mean": -0.399, "standard_error": 0.084, "cells": 128, "mean_from_the_stack_with_no_layer": 0.011}, "r2SCAN": {"vacuum_step_hafnia_less_silica_eV": -2.665, "slab_gap_eV": 2.523, "highest_filled_state_shares": {"O": 0.92, "Si": 0.01, "Hf": 0.0, "Be": 0.04, "Mg": 0.03}, "lowest_empty_state_shares": {"O": 0.43, "Si": 0.02, "Hf": 0.54, "Be": 0.01, "Mg": 0.01}, "threshold_shift_V": 1.319, "largest_force_left_eV_per_angstrom": 0.073, "dopants": {"Be": {"effective_coordination_number": 3.21, "oxygen_bond_angstrom": 1.576, "share_of_its_oxygens_on_Si": 0.44, "share_of_its_oxygens_on_Hf": 0.67}, "Mg": {"effective_coordination_number": 4.38, "oxygen_bond_angstrom": 2.057, "share_of_its_oxygens_on_Si": 0.45, "share_of_its_oxygens_on_Hf": 0.7}}, "Si_O_Si_bridges": 38, "oxygens_on_one_Si": 20, "O_O_bonds": 0}, "HSE06_on_that_structure": {"vacuum_step_hafnia_less_silica_eV": -2.814, "slab_gap_eV": 3.633}, "structure_from_the_learned_potentials": {"cell_angstrom": [10.5, 10.5, 29.0], "elements": "O Si Si Si O O O Si O O O O O O O Si O O Si Si O O Si O O Si O O Si O Si O Si O Si O O O Si O O O O O Si Si O O O Si O O O O Si O O Si O O O O O Si O Si O Si Si Si O O O O Hf O O O Hf Hf O Hf O Hf Hf O O Hf O O O O Hf O O O O Hf Hf O O O Hf O O Hf O O O O Hf O Hf Hf O O Hf Hf Hf O O O O O O O O O Hf O O Hf Hf Hf Hf O O O O Hf O O O O O Be O Mg O O O O O Mg Mg Be O O Be Be Mg Mg O O Mg Be O Be", "tags": "000101011001010100111011011100010111100000010000100101010111101011000101121212111112222212121112122222221121222112121211212212111121221211222111111111111111111111111111", "positions_angstrom": [[7.743, 0.365, 5.821], [9.655, 6.299, 8.439], [7.18, 1.645, 6.696], [8.392, 6.74, 11.286], [1.966, 5.513, 6.023], [2.618, 4.054, 9.83], [10.245, 7.582, 7.654], [2.211, 9.136, 10.589], [1.048, 10.215, 11.054], [6.762, 8.245, 5.626], [7.498, 1.3, 8.274], [8.757, 3.201, 13.629], [8.402, 5.485, 7.789], [6.796, 6.914, 11.356], [0.429, 5.288, 8.361], [8.248, 0.753, 11.334], [3.124, 0.401, 7.047], [3.268, 7.054, 7.785], [8.067, 5.882, 15.862], [2.574, 3.598, 11.355], [6.566, 4.297, 12.573], [9.973, 4.476, 6.069], [8.083, 4.576, 13.05], [1.507, 6.661, 13.784], [5.882, 6.712, 7.614], [9.719, 2.725, 14.869], [9.119, 7.83, 12.253], [7.461, 10.148, 10.338], [1.796, 0.036, 7.917], [5.55, 1.588, 6.496], [4.544, 6.226, 8.372], [1.886, 7.624, 11.258], [3.195, 3.532, 8.464], [9.134, 6.846, 9.85], [4.839, 7.874, 16.787], [0.892, 9.708, 17.634], [5.697, 4.098, 19.706], [1.057, 1.199, 8.811], [6.973, 10.341, 8.823], [4.412, 6.795, 5.487], [4.245, 4.676, 7.989], [9.366, 8.758, 5.635], [4.045, 2.17, 8.572], [4.137, 3.488, 11.843], [7.913, 9.271, 6.215], [8.308, 4.665, 6.392], [7.144, 5.593, 5.588], [2.264, 9.379, 8.962], [1.242, 7.444, 16.079], [2.872, 6.86, 6.207], [5.365, 10.351, 8.464], [4.642, 6.486, 9.961], [7.734, 9.245, 7.864], [3.965, 6.596, 12.711], [6.051, 6.814, 6.002], [1.562, 2.292, 11.331], [7.751, 3.126, 6.366], [9.059, 9.03, 13.292], [9.557, 1.452, 10.598], [7.717, 7.363, 16.298], [6.736, 1.406, 14.67], [1.903, 3.441, 7.451], [8.863, 5.257, 11.824], [0.908, 4.65, 6.928], [1.953, 4.928, 12.061], [2.336, 6.476, 12.364], [0.64, 10.018, 6.946], [0.274, 8.526, 6.455], [4.538, 0.976, 7.614], [0.674, 1.198, 10.442], [1.712, 7.989, 5.817], [8.995, 10.439, 12.519], [10.202, 1.185, 14.837], [2.149, 5.814, 21.692], [9.91, 2.547, 19.417], [10.122, 2.318, 21.485], [4.855, 6.363, 17.48], [2.15, 9.314, 21.695], [5.054, 2.245, 19.03], [4.924, 5.974, 19.45], [0.687, 2.712, 17.908], [1.881, 7.497, 17.968], [3.007, 4.603, 15.597], [3.615, 9.313, 23.092], [6.28, 0.57, 21.99], [7.395, 2.321, 21.693], [4.867, 5.819, 21.508], [6.28, 7.568, 21.991], [0.847, 4.092, 19.938], [4.91, 0.567, 23.465], [5.786, 8.964, 17.634], [7.725, 4.07, 23.509], [10.194, 9.518, 19.348], [4.742, 2.511, 17.035], [3.396, 7.416, 19.529], [7.392, 9.319, 21.695], [6.853, 1.866, 18.01], [3.615, 2.312, 23.092], [8.872, 2.318, 23.073], [10.164, 7.568, 23.44], [7.724, 0.571, 23.508], [10.12, 5.817, 21.485], [3.614, 5.813, 23.09], [4.867, 9.318, 21.509], [0.581, 7.599, 19.561], [2.119, 1.28, 18.197], [2.467, 7.562, 23.509], [9.526, 5.436, 16.51], [2.467, 4.063, 23.508], [4.91, 7.564, 23.466], [1.035, 0.563, 21.973], [3.992, 1.448, 13.704], [5.569, 2.448, 13.041], [1.035, 4.063, 21.97], [0.943, 0.713, 19.846], [2.467, 0.562, 23.513], [0.942, 10.314, 15.55], [8.872, 5.817, 23.073], [1.264, 5.384, 15.591], [0.477, 3.714, 14.903], [10.165, 4.065, 23.441], [8.515, 8.783, 18.815], [10.162, 0.568, 23.441], [4.91, 4.066, 23.466], [6.007, 7.534, 19.884], [4.868, 2.32, 21.509], [6.069, 0.279, 19.815], [3.736, 0.442, 19.044], [4.594, 9.165, 19.394], [2.182, 9.369, 14.355], [2.15, 2.312, 21.695], [6.605, 2.754, 16.164], [1.034, 7.564, 21.971], [8.871, 9.317, 23.073], [7.404, 10.343, 18.253], [7.394, 5.818, 21.694], [10.262, 8.853, 14.397], [8.972, 4.164, 18.772], [7.725, 7.568, 23.507], [6.28, 4.069, 21.991], [10.12, 9.318, 21.485], [3.037, 3.006, 18.847], [7.882, 10.154, 16.324], [2.274, 1.162, 16.209], [5.142, 8.898, 13.142], [9.076, 4.123, 17.229], [8.792, 2.909, 16.25], [5.164, 8.197, 11.274], [3.632, 9.552, 11.184], [7.024, 1.65, 11.85], [9.03, 0.76, 19.079], [1.571, 5.47, 17.845], [8.12, 5.688, 14.257], [10.196, 5.67, 19.453], [3.527, 2.58, 15.352], [1.736, 3.955, 18.613], [7.72, 9.148, 14.227], [6.938, 4.825, 16.438], [4.668, 7.669, 13.755], [7.891, 8.704, 15.716], [5.311, 5.412, 11.508], [3.653, 10.127, 13.136], [4.866, 7.331, 15.268], [5.321, 3.565, 14.763], [4.87, 5.261, 15.705], [7.41, 0.076, 14.875], [3.468, 8.61, 17.304], [1.232, 8.039, 14.475]]}, "structure_after_r2SCAN": {"cell_angstrom": [10.5, 10.5, 29.0], "elements": "O Si Si Si O O O Si O O O O O O O Si O O Si Si O O Si O O Si O O Si O Si O Si O Si O O O Si O O O O O Si Si O O O Si O O O O Si O O Si O O O O O Si O Si O Si Si Si O O O O Hf O O O Hf Hf O Hf O Hf Hf O O Hf O O O O Hf O O O O Hf Hf O O O Hf O O Hf O O O O Hf O Hf Hf O O Hf Hf Hf O O O O O O O O O Hf O O Hf Hf Hf Hf O O O O Hf O O O O O Be O Mg O O O O O Mg Mg Be O O Be Be Mg Mg O O Mg Be O Be", "tags": "000101011001010100111011011100010111100000010000100101010111101011000101121212111112222212121112122222221121222112121211212212111121221211222111111111111111111111111111", "positions_angstrom": [[7.743, 0.365, 5.821], [9.655, 6.299, 8.439], [7.18, 1.645, 6.696], [8.403, 6.726, 11.28], [1.966, 5.513, 6.023], [2.605, 4.057, 9.825], [10.245, 7.582, 7.654], [2.215, 9.132, 10.58], [1.058, 10.215, 11.056], [6.762, 8.245, 5.626], [7.498, 1.3, 8.274], [8.763, 3.192, 13.606], [8.402, 5.485, 7.789], [6.808, 6.893, 11.359], [0.429, 5.288, 8.361], [8.258, 0.748, 11.306], [3.124, 0.401, 7.047], [3.268, 7.054, 7.785], [8.006, 5.892, 15.828], [2.565, 3.584, 11.34], [6.567, 4.264, 12.537], [9.973, 4.476, 6.069], [8.076, 4.558, 13.027], [1.496, 6.66, 13.758], [5.882, 6.712, 7.614], [9.675, 2.705, 14.875], [9.124, 7.816, 12.248], [7.473, 10.132, 10.332], [1.796, 0.036, 7.917], [5.55, 1.588, 6.496], [4.544, 6.226, 8.372], [1.894, 7.614, 11.247], [3.195, 3.532, 8.464], [9.146, 6.845, 9.853], [4.749, 7.864, 16.756], [0.797, 9.687, 17.606], [5.556, 4.084, 19.697], [1.057, 1.199, 8.811], [6.973, 10.341, 8.823], [4.412, 6.795, 5.487], [4.245, 4.676, 7.989], [9.366, 8.758, 5.635], [4.045, 2.17, 8.572], [4.128, 3.458, 11.814], [7.913, 9.271, 6.215], [8.308, 4.665, 6.392], [7.144, 5.593, 5.588], [2.264, 9.379, 8.962], [1.179, 7.44, 16.046], [2.872, 6.86, 6.207], [5.365, 10.351, 8.464], [4.648, 6.494, 9.958], [7.734, 9.245, 7.864], [3.965, 6.579, 12.706], [6.051, 6.814, 6.002], [1.553, 2.285, 11.326], [7.751, 3.126, 6.366], [9.057, 9.036, 13.257], [9.558, 1.449, 10.573], [7.634, 7.376, 16.231], [6.724, 1.434, 14.636], [1.903, 3.441, 7.451], [8.878, 5.245, 11.82], [0.908, 4.65, 6.928], [1.961, 4.912, 12.068], [2.341, 6.466, 12.348], [0.64, 10.018, 6.946], [0.274, 8.526, 6.455], [4.538, 0.976, 7.614], [0.675, 1.191, 10.431], [1.712, 7.989, 5.817], [9.021, 10.439, 12.483], [10.132, 1.157, 14.862], [1.965, 5.798, 21.651], [9.761, 2.54, 19.363], [9.938, 2.303, 21.444], [4.773, 6.358, 17.453], [1.966, 9.299, 21.654], [4.927, 2.243, 18.97], [4.767, 5.956, 19.409], [0.561, 2.708, 17.877], [1.76, 7.474, 17.944], [2.962, 4.619, 15.547], [3.431, 9.297, 23.051], [6.096, 0.554, 21.95], [7.211, 2.306, 21.652], [4.683, 5.804, 21.467], [6.096, 7.552, 21.95], [0.7, 4.085, 19.899], [4.726, 0.551, 23.424], [5.68, 8.96, 17.604], [7.542, 4.054, 23.468], [10.068, 9.5, 19.299], [4.659, 2.543, 16.99], [3.254, 7.401, 19.506], [7.208, 9.304, 21.655], [6.746, 1.866, 17.99], [3.431, 2.297, 23.052], [8.688, 2.303, 23.032], [9.98, 7.553, 23.399], [7.54, 0.555, 23.467], [9.936, 5.802, 21.444], [3.43, 5.798, 23.049], [4.683, 9.303, 21.468], [0.439, 7.575, 19.538], [1.984, 1.278, 18.169], [2.283, 7.547, 23.468], [9.454, 5.453, 16.498], [2.283, 4.048, 23.467], [4.726, 7.549, 23.425], [0.851, 0.548, 21.932], [3.985, 1.428, 13.69], [5.556, 2.432, 12.998], [0.851, 4.048, 21.93], [0.804, 0.704, 19.816], [2.283, 0.547, 23.472], [0.911, 10.286, 15.524], [8.688, 5.802, 23.032], [1.224, 5.383, 15.534], [0.445, 3.682, 14.936], [9.982, 4.049, 23.4], [8.387, 8.776, 18.777], [9.979, 0.552, 23.4], [4.726, 4.051, 23.426], [5.85, 7.514, 19.85], [4.684, 2.304, 21.469], [5.928, 0.257, 19.777], [3.609, 0.438, 18.987], [4.457, 9.156, 19.341], [2.183, 9.35, 14.356], [1.966, 2.296, 21.654], [6.535, 2.764, 16.13], [0.85, 7.549, 21.93], [8.687, 9.302, 23.032], [7.28, 10.341, 18.216], [7.21, 5.803, 21.653], [10.253, 8.852, 14.364], [8.827, 4.16, 18.73], [7.541, 7.552, 23.466], [6.096, 4.053, 21.95], [9.936, 9.302, 21.444], [2.911, 3.005, 18.81], [7.755, 10.157, 16.297], [2.204, 1.164, 16.191], [5.157, 8.886, 13.13], [8.965, 4.142, 17.188], [8.722, 2.911, 16.231], [5.186, 8.193, 11.254], [3.637, 9.535, 11.179], [7.023, 1.629, 11.826], [8.914, 0.744, 19.032], [1.496, 5.45, 17.812], [8.073, 5.672, 14.231], [10.038, 5.665, 19.412], [3.467, 2.575, 15.3], [1.602, 3.941, 18.571], [7.715, 9.18, 14.182], [6.88, 4.832, 16.413], [4.664, 7.659, 13.723], [7.805, 8.72, 15.664], [5.327, 5.402, 11.474], [3.656, 10.102, 13.126], [4.793, 7.329, 15.242], [5.28, 3.571, 14.719], [4.82, 5.267, 15.646], [7.383, 0.099, 14.831], [3.369, 8.577, 17.291], [1.217, 8.033, 14.455]]}, "run_times": ["melt and quench of 2 cells with the learned potential PET-MAD, 64 runs (168 atoms): 2,767 to 6,503 s each on 4 vCPUs (AMD EPYC, Intel Xeon).", "r²SCAN relaxation, 128 runs (168 atoms): 121 to 727 s each on 16 vCPUs (AMD EPYC, Intel Xeon).", "HSE06 single point, 4 runs (168 atoms): 395 to 955 s each on 16 vCPUs (AMD EPYC, Intel Xeon)."]}